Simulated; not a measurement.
{"formula": "CrFe6Al5", "space_group": "Cmmm", "property": "orbital make-up of the electronic states", "method": {"name": "r²SCAN, with Löwdin's projections of the states", "program": "our DFT code", "known_error": "In our tests on 61 crystals, our DFT code and VASP agreed within 0.05 eV on a centre and 1 point on a share nine times in ten, but another choice of orbitals often changes a share by 10 to 60% of itself, and typically moves a centre by 0.1 eV, or by 0.3 for an early metal's d and 0.7 for a metal's p."}, "notes": ["Our DFT code projects the states on free atoms' orbitals, made orthogonal by Löwdin's method, and our own script averages over energy, so counts and shares are approximate.", "A shell's centre is the mean energy of the middle 80% of its filled states, over all its element's atoms, and its marks are the means around their 10% and 90% points. Its count includes its share of the bonds, so a formally empty shell has one too.", "Energies are from the Fermi level, and states are counted down to −12 eV, or −17 for Cr 3d and Al 3p. A shell may have gaps between its marks, so its centre is a mean and needn't be a level. Weight in a distant band can pull a mark far out, and the centre too.", "Densities of states are of both spins, and are converged to about 5%, except beside narrow peaks and in dips. Those at the Fermi level are averaged over about 0.1 eV, so beside a steep edge they take in its tail.", "The rest of the states lies in shells that aren't named, such as most elements' outer s, or in no orbital, as between the atoms. Most metals' empty p shells aren't projected on, so their neighbours' counts and shares take in part of that weight.", "The remaining notes are on the crystal's structure and ground state.", "r²SCAN puts the magnetic metals Cr, Fe and Co too low in energy beside many of their compounds, so one that has been made can seem unstable, most of all where that element is among its competing phases.", "r²SCAN can give a metal moments that are too large, or that the real one lacks, and can choose the wrong order."], "values": {"filled_shells": {"Cr 3d": {"electrons_per_atom": 5.1, "centre_eV": -2.0, "lower_mark_eV": -4.4, "upper_mark_eV": -0.4}, "Fe 3d": {"electrons_per_atom": 6.9, "centre_eV": -2.46, "lower_mark_eV": -4.3, "upper_mark_eV": -0.7}, "Al 3p": {"electrons_per_atom": 2.5, "centre_eV": -3.93, "lower_mark_eV": -7.6, "upper_mark_eV": -1.2}}, "states_at_the_fermi_level_per_eV_per_atom": 0.54, "mean_states_per_eV_per_atom_in_ranges_from_the_fermi_level": {"−1.5 to 0 eV": 0.91, "−0.3 to 0 eV": 0.62, "0 to 0.3 eV": 0.6, "0 to 1.5 eV": 0.71}, "shares_at_the_fermi_level_percent": {"Fe 3d": 67, "Cr 3d": 14, "Al 3p": 9, "the rest": 10}, "states_at_the_fermi_level_per_eV_per_atom_of_its_element": {"Cr 3d": 0.88, "Fe 3d": 0.72, "Al 3p": 0.12}}, "structure": {"cell": {"a": 4.207, "b": 12.78, "c": 5.562}, "sites": [["Cr", "2a", 0, 0, 0], ["Fe", "4l", 0, 0.5, 0.2567], ["Fe", "8n", 0, 0.1665, 0.2461], ["Al", "2d", 0, 0, 0.5], ["Al", "4i", 0, 0.3375, 0], ["Al", "4j", 0, 0.3309, 0.5]], "relaxed_in": "r²SCAN", "starting_structure": "a calculated one from the Alexandria database"}, "ground_state": {"method": "r²SCAN", "program": "our DFT code", "energy_above_hull_meV_per_atom": 126, "magnetic_order": "antiferromagnetic"}, "notes_on_the_results": {"notes": ["Within 1.5 eV of the Fermi level the density of states, per eV and atom and averaged over about 0.1 eV, is highest (1.32) at −1.00 eV. Within 1.5 eV of the Fermi level it is lowest (0.45) at the upper end of that range."]}, "run_times": {"this_property": ["Our DFT code, r²SCAN single point with density of states (24 atoms, 189 k-points, 1,152-point k-mesh for the density of states, spin-polarised): 2.2 min on 16 vCPUs (AMD EPYC)."]}}